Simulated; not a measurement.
{"formula": "ZrS2", "space_group": "P-3m1", "property": "point defect", "of": {"defect": "Nd on Zr's site"}, "method": {"name": "HSE06 supercell at one k-point, with the atoms relaxed from where r²SCAN+rVV10 left them after a search in PBEsol, and corrected for its size, with r²SCAN+rVV10's changes of energy in a larger supercell of 108 atoms, with the 4f electrons of Nd held in the core, as many as Nd³⁺ has", "program": "VASP 6.6.1, with our DFT code for the band gap and the permittivities, and pydefect 0.10.1 for the correction", "known_error": "This sort of defect wasn't checked systematically, but donors' levels deeper than 0.1 eV were 0.3 eV from measured ones on average, and anion vacancies' 0.5 eV; any level at which the 4f shell of Nd gains or loses an electron is missing, and so is any charge that needs one; those tests had no larger supercell and no relaxation in the hybrid."}, "notes": ["Charges from +3 to −1 were calculated, in a supercell of 54 atoms whose images lie 11.0 Å apart. There, at one mean-value k-point, away from Γ, VASP relaxed 19 defect structures with PBEsol, and then, with r²SCAN+rVV10, the best at each charge that the defect held. A relaxation stops, often at its first step in the second functional, once it is predicted to gain under 4 meV more in the first or 8 meV in the second, and that gain is counted. One that runs out of steps may have up to 50 meV left. The size correction (after Kumagai and Oba) uses a static permittivity of 6 to 43 by axis.", "The 4f electrons of Nd are held in the core, so any band edge, level or trapping that they would bring is left out.", "The remaining notes are on the crystal's structure and ground state.", "The gap in r²SCAN+rVV10 is typically 20 to 30% too narrow, by our tests."], "structure": {"cell": {"a": 3.674, "c": 5.862}, "sites": [["Zr", "1a", 0, 0, 0], ["S", "2d", "1/3", "2/3", 0.2461]], "relaxed_in": "r²SCAN+rVV10", "starting_structure": "a calculated one from the Materials Project"}, "values": {"host_band_gap_eV": 1.71, "stable_charges": [3, -1], "transition_levels": [{"charges": "+3/-1", "above_valence_band_eV": 0.34, "below_conduction_band_eV": 1.38}]}, "ground_state": {"method": "r²SCAN+rVV10", "program": "our DFT code", "energy_above_hull_meV_per_atom": 0, "magnetic_order": "none"}, "notes_on_the_results": {"notes": ["VASP then relaxed the perfect cell and four of the defect's structures in HSE06, on the same lattice but without dispersion forces. The perfect cell's atoms moved by up to 0.02 Å, which gained 0.05 eV, and the defect's structures were given the same moves beforehand. The valence-band top is the perfect cell's highest level, moved by r²SCAN's step from its k-point to the true top. The gap of 1.71 eV is HSE06's by our DFT code on r²SCAN's structure, plus the 0.04 eV by which relaxing widened it at the cell's k-point.", "With r²SCAN+rVV10, VASP also relaxed the states that are stable or nearly so in a larger supercell, of 108 atoms whose images lie 14.0 Å apart, and corrected them likewise. That changed their energies by +1.07 eV at +3, +0.50 eV at +2, +0.28 eV at +1 and −0.16 eV at −1. HSE06 wasn't run in that cell, and its energies at those charges are given the same changes. A still larger cell might move a level by up to as much again, either way.", "As the Fermi level rises through the gap, the defect's charge goes from +3 to −1. (+3/−1) lies 0.34 eV above the valence-band top and 1.38 eV below the conduction-band bottom. It takes more than one electron at once (negative U), and there the charge +2 lies 0.47 eV higher, +1 lies 0.45 eV higher and 0 lies 0.31 eV higher by a hydrogen-like estimate.", "Counting from the valence-band top, the study from r²SCAN+rVV10's energies, in HSE06's gap of 1.67 eV on r²SCAN's structure, has (+3/−1) at 0.25 eV.", "At a charge of −1, it has 6 S at 2.73 Å, where Zr had 6 S at 2.56 Å. At a charge of +3, it has 7 S at 2.67 to 2.97 Å, where Zr had 6 S at 2.56 Å, and lies 2.4 Å off the site, and one S atom has moved 2.3 Å off its site.", "At a charge of +1 it can rearrange, but the best such structure that was found misses being stable by 0.45 eV where it comes nearest: it has 7 S at 2.63 to 3.02 Å, where Zr had 6 S at 2.56 Å, and lies 2.3 Å off the site, and one S atom has moved 1.5 Å towards the defect's site.", "The defect's own relaxation in HSE06 gained 0.07 eV at +3, 0.04 eV at +2, 0.02 eV at +1 and 0.01 eV at −1.", "At a charge of +3 it has moved so far that it is really an interstitial beside a vacancy. This Nd has no valence electron left to give once the defect's charge is −1, so at +3 the further holes are on the host's atoms, some of which may have formed a new bond. At a charge of +3 the larger supercell changed the energy by far more than is usual, so the two cells may have relaxed to different structures, and the energies and levels there are less sure. Only the nearest neighbours are listed, so longer bonds may be left out."]}, "run_times": {"this_property": ["Our DFT code, r²SCAN single point, 2 runs (3 atoms): 5 s (144 k-points) and 6 s (700 k-points) on 4 vCPUs (AMD EPYC).", "Our DFT code, r²SCAN single point with band energies, 3 runs (3 atoms): from 3 s (144 k-points, bands at 41 k-points) to 6 s (144 k-points, bands at 127 k-points) on 4 vCPUs (AMD EPYC), summing to 13 s.", "Our DFT code, HSE06 single point with band energies (3 atoms, 288 k-points, bands at 3 k-points): 21 s on 16 vCPUs (AMD EPYC).", "Our DFT code, r²SCAN DFPT Γ-point phonons, permittivity and Born charges with their ground state (3 atoms, 288 k-points, 288-point k-mesh for the density and further k-points of its own for the field's response): 17 s on 4 vCPUs (AMD EPYC).", "pydefect, finite-size charge corrections, 32 runs: 2 to 3 s each on 4 vCPUs, summing to 73 s.", "Its runs, timed or not, include those on the perfect crystal, and the semilocal search for the defect's structures."]}}